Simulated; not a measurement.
{"formula": "BaPd2GaSn", "space_group": "P4/nmm", "property": "plasma frequency and Fermi velocity", "method": {"name": "r²SCAN", "program": "The DFT code and BoltzTraP2 26.3.1", "known_error": "In our tests on 28 metals, its plasma frequencies missed the measured ones by 13% in the median and were mostly too high, most of all in the magnets Fe and FeSn, at 1.7 and 2.6 times the measured."}, "notes": ["BoltzTraP2 interpolated the bands from 228 irreducible k-points. The sums over the Fermi surface are at 300 K, without spin–orbit coupling. The plasma frequency is Drude's, unscreened. All electrons are taken to have one mean free path λ, which isn't calculated. Correlations that make electrons heavier are left out."], "values": {"plasma_frequency_eV": 4.52, "rms_fermi_velocity_1e5_m_per_s": 6.65, "resistivity_times_mean_free_path_1e-16_ohm_m2": 16.5, "lowest_plasma_frequency_eV": 2.67, "highest_plasma_frequency_eV": 5.2, "resistivity_times_mean_free_path_along_best_axis_1e-16_ohm_m2": 12.5, "resistivity_times_mean_free_path_along_worst_axis_1e-16_ohm_m2": 44.9}, "structure": {"origin_choice": 2, "cell": {"a": 4.641, "c": 10.549}, "sites": [["Ba", "2c", 0.25, 0.25, 0.235], ["Pd", "2a", 0.75, 0.25, 0], ["Pd", "2c", 0.25, 0.25, 0.6421], ["Ga", "2c", 0.25, 0.25, 0.8905], ["Sn", "2b", 0.75, 0.25, 0.5]], "relaxed_in": "r²SCAN", "starting_structure": "a calculated one from the Open Quantum Materials Database"}, "ground_state": {"method": "r²SCAN", "program": "dft", "energy_above_hull_meV_per_atom": 46, "magnetic_order": "none"}, "notes_on_the_results": {"notes": ["The plasma frequency is 5.20 eV in the ab plane and 2.67 along c, with a root mean square of 4.52. On their own k-mesh, these sums have 0.40 states per eV and atom at the Fermi level.", "The resistivity times λ is 12.5 × 10⁻¹⁶ Ω m² in the ab plane and 44.9 along c, with a harmonic mean of 16.5."]}, "run_times": {"this_property": ["r²SCAN single point with band energies (10 atoms, 196 k-points, bands at 40 k-points): 20 s on 4 vCPUs (AMD EPYC).", "r²SCAN single point with band energies, 4 runs (10 atoms, 196 k-points): from 13 s (bands at 105 k-points) to 19 s (bands at 320 k-points) on 16 vCPUs (AMD EPYC), summing to 62 s.", "BoltzTraP2, band interpolation and Boltzmann transport, 3 runs (10 atoms, 6 bands): from 4 s (228 irreducible k-points) to 5 s (105 irreducible k-points) on 4 vCPUs (AMD EPYC), summing to 14 s.", "Together these used 19 vCPU-minutes."]}}